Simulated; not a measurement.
{"formula": "V6IrSb", "space_group": "Pm-3", "property": "optical response and colour of a metal", "method": {"name": "r²SCAN", "program": "dft", "known_error": "In our tests on 21 metals, its reflectance near 633 nm missed the measured one by 4 percentage points in the median, but by 19 to 28 in copper, TiN and AuAl₂, and in an earlier test by 38 in VN."}, "notes": ["The spectrum is that of independent particles, without local fields or spin–orbit coupling. The free electrons' damping isn't calculated, but taken as 0.1 eV. The transitions between bands are smeared by 0.1 eV, and their lifetimes, which would smooth peaks and dips, are left out.", "A reflectance is a flat surface's at normal incidence, and the colour is that of its mirror reflection in daylight. They and ε are means over polarisations. The film is free-standing and has that mean ε, and the sunlight is AM1.5G. The sphere is far smaller than the wavelength, and a value for a range is a mean over photon energy.", "The lowest plasmon is taken as the first energy at which ε₁ rises through zero with an ε₂ under 2, or under 5 if that zero is sharp. The strongest peak of energy loss can lie far higher. Over 8 eV ε₁ often grazes zero, so the plasmon can be many eV wide, and another zero could have counted. Its energy hasn't been tested against measurement."], "structure": {"cell": {"a": 4.839}, "sites": [["V", "6f", 0.2403, 0, 0.5], ["Ir", "1a", 0, 0, 0], ["Sb", "1b", 0.5, 0.5, 0.5]], "relaxed_in": "r²SCAN", "starting_structure": "a calculated one from the Open Quantum Materials Database"}, "values": {"unscreened_plasma_energy_of_free_electrons_eV": 2.49, "lowest_plasmon_eV": 19.22, "interband_onset_eV": null, "reflectance_percent": {"450 nm": 64, "550 nm": 66, "633 nm": 64, "650 nm": 65}, "permittivity_at_633_nm": {"ε1": -3.0, "ε2": 36}, "interband_ε2": {"0.5 eV": 91, "0.75 eV": 43, "1 eV": 51, "1.25 eV": 56, "1.5 eV": 56, "2 eV": 37, "3 eV": 19, "5 eV": 10}, "plasmonic_quality_−ε1/ε2_at_633_nm": 0.08, "colour_CIELAB": {"L*": 85, "a*": -1, "b*": 2, "C*": 2}, "sunlight_absorbed_by_an_opaque_piece_percent": 35, "daylight_through_a_10_nm_film_percent": 12, "absorption_of_a_small_sphere_in_water_um2_per_um3": {"400 to 700 nm": 9.9, "700 to 1350 nm": 2.5}, "mean_interband_ε2_from_800_to_2500_nm": 54}, "ground_state": {"method": "r²SCAN", "program": "dft", "energy_above_hull_meV_per_atom": 83, "magnetic_order": "none"}, "notes_on_the_results": {"notes": ["The mean ε₁ first rises through zero at 0.69 eV, but with an ε₂ of 50 that is too damped to count as a plasmon. The lowest zero that is sharp, or has little loss, is the plasmon at 19.22 eV.", "Up to 8 eV, the mean ε₂ of the transitions between bands has a local peak of 56 at 1.4 eV. It is already over 1 at 0.3 eV, the lowest energy that is looked at, so no onset is given. A clear window, in which it stays under 1 just above the plasmon, is looked for only where the plasmon lies under 5 eV.", "The absorption of a small sphere of it in water has no strong, clear peak between 0.5 and 5 eV, but rises to 51 μm² per μm³ by 5 eV. The sphere's plasmon needs ε₁ near −3.5 and a small ε₂."]}, "run_times": {"this_property": ["r²SCAN single point with independent-particle optics (8 atoms, 9×9×9 k-mesh, 127 bands, k·p interpolation between the k-points): 53 s on 4 vCPUs (Intel Xeon)."]}}